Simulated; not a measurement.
{"formula": "CaYF5", "space_group": "C2/c", "property": "relaxed structure and formation energy", "method": {"name": "r²SCAN", "program": "dft", "known_error": "On oxides and halides in our tests, it missed measured formation enthalpies by 0.07 eV per atom and volumes by 1% on average. Its competing phases and elements may have used one too. Put on one zero, their energies agreed within 0.13 meV per atom in nine of ten, but about one magnetic run in fifty ended in another state."}, "notes": ["A learned potential took the relaxation's first steps, and DFT finished it. No distortion of lower symmetry was looked for, except any that an order of spins or orbitals brings, so the crystal may be unstable against one.", "The hull is built from a list of measured and predicted phases of these elements, in the same method. Most of those were relaxed by a learned potential and then loosely by DFT, which in a few left the potential's cell as it was.", "In our tests the cohesive energies of 22 transition metals missed by 0.4 eV per atom on average, and a compound carries its elements' errors in proportion.", "A label such as F1 counts that element's sites, in the structure's order.", "The formation energy is relative to fcc Ca, hcp Y (ferromagnetic in r²SCAN, unlike the real metal; the moments lower that metal by about 40 meV per Y atom) and F₂ molecules.", "Our list of phases has no other structure of this formula, so none was compared.", "The gap of a halide in r²SCAN is typically 25 to 35% too narrow, by our tests."], "structure": {"cell": {"a": 4.204, "b": 15.231, "c": 5.536, "beta": 94.11}, "sites": [["Ca", "4e", 0, 0.1804, 0.25], ["Y", "4e", 0, 0.4222, 0.25], ["F", "4e", 0, 0.8721, 0.25], ["F", "8f", 0.0019, 0.3054, 0.9957], ["F", "8f", 0.2406, 0.4576, 0.6119]], "relaxed_in": "r²SCAN", "before_relaxation": {"source": "a guess, made by putting other elements into another crystal's structure, and relaxing or resizing it with learned potentials", "space_group": "C2/c", "cell": {"a": 4.182, "b": 15.257, "c": 5.566, "beta": 94.06}, "sites": [["Ca", "4e", 0, 0.1816, 0.25], ["Y", "4e", 0, 0.4226, 0.25], ["F", "4e", 0, 0.8712, 0.25], ["F", "8f", 0.0025, 0.3058, 0.9947], ["F", "8f", 0.242, 0.4579, 0.6106]]}}, "values": {"formation_energy_eV_per_atom": -4.332, "energy_above_hull_meV_per_atom": 51, "cohesive_energy_eV_per_atom": 5.85, "band_gap_eV": 7.98, "gap_is_direct": true, "least_direct_gap_eV": 7.98, "density_g_per_cm3": 4.21, "volume_Å3_per_atom": 12.63, "magnetic_order": "none", "dimensions_of_bonding": 3, "is_polar": false, "nearest_neighbours_Å": {"Y–F": 2.24, "Ca–F": 2.37}, "neighbours": {"Ca": "10 F at 2.37 to 2.88 Å", "Y": "8 F (4 at 2.24, 2 at 2.25 and 2 at 2.27 Å) [YF₈ square antiprism]", "F1": "2 Y at 2.24 Å (140° apart) and 2 Ca at 2.88 Å", "F2": "1 Y at 2.27 Å and 3 Ca (1 at 2.37, 1 at 2.44 and 1 at 2.59 Å)", "F3": "2 Y at 2.24 and 2.25 Å and 1 Ca at 2.46 Å"}, "shortest_distances_of_other_pairs_Å": {"Y–Y": 3.64, "Ca–Y": 3.68, "Ca–Ca": 3.97}, "lowest_mixture_of_other_formulas": [{"formula": "YF3", "space_group": "Pnma", "share_of_atoms": 0.571, "formation_energy_eV_per_atom": -4.486, "structure_is_from": "the Materials Project"}, {"formula": "CaF2", "space_group": "Fm-3m", "share_of_atoms": 0.429, "formation_energy_eV_per_atom": -4.245, "structure_is_from": "the Materials Project"}], "energy_above_that_mixture_meV_per_atom": 51}, "notes_on_the_results": {"notes": ["Through its 10 F, Ca shares faces with 2 Y, edges with 6 Ca and 3 Y, and corners with 2 Ca and 2 Y. Through its 8 F, Y shares faces with 2 Ca, edges with 3 Ca and 2 Y, and corners with 2 Ca and 2 Y.", "The relaxed crystal is itself among the listed phases, one built by analogy with a form of BaYF₅.", "No moments survive from a start with parallel spins.", "The band gap is direct, at Γ."]}, "run_times": {"relaxation_and_ground_state": ["The learned potential PET-MAD, first guess at the structure, which DFT may not use (14 atoms): 16 s on 4 vCPUs (AMD EPYC).", "r²SCAN single point, 2 runs (14 atoms): 12 s (48 k-points, spin-polarised) and 18 s (216 k-points) on 4 vCPUs (AMD EPYC).", "r²SCAN relaxation (14 atoms, 48 k-points, 5 steps): 14 s on 4 vCPUs (AMD EPYC).", "r²SCAN single point with band energies (14 atoms, 48 k-points, bands at 119 k-points): 10 s on 16 vCPUs (AMD EPYC).", "r²SCAN single point with band energies (14 atoms, 48 k-points, bands at 5 k-points): 8 s on 4 vCPUs (AMD EPYC).", "Together these used 7.2 vCPU-minutes."]}}